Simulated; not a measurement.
{"formula": "Pb2U3Se8", "space_group": "C2/m", "property": "Bader charges", "method": {"name": "r²SCAN+rVV10, with Bader's analysis of the density", "program": "our DFT code", "known_error": "In our tests on over 100 crystals, our DFT code's and VASP's mean charges of an element differed by 0.01 e in the median, and by about 0.3 e at most, in perchlorates, where our DFT code's match a calculation with all the electrons."}, "notes": ["Sites are numbered by element in the order of the structure's list, and are given only where an element's atoms differ by 0.05 e or more.", "A Bader charge is not an oxidation state: in a salt it's usually smaller, and in an alloy it also counts how the atoms share the space.", "Our own script averages the atoms' charges, and gives any maximum of the density on a bond between two like atoms of a non-metal or metalloid to those atoms.", "Electrons between the atoms, as in an electride, count as an atom's unless the density has a maximum there.", "The values leave out spin–orbit coupling.", "The remaining notes are on the crystal's structure and ground state.", "A partly filled 5f shell has several states in r²SCAN, and a calculation can end in one that is up to 0.1 eV per atom above the lowest, with another gap and another ranking of the magnetic orders.", "The ground state's moments on uranium are the spins alone, without the orbital moments that spin–orbit coupling brings. The real moments on uranium, and their order, may be quite different, or they may vanish.", "r²SCAN puts the filled 5f levels of uranium too high and the empty ones too low, which can close a gap, and then makes its magnetic order unreliable.", "r²SCAN+rVV10 can give a metal moments that are too large, or that the real one lacks, and can choose the wrong order."], "caution": "The crystal's structure or ground state is in some doubt; see the notes after the results.", "values": {"mean_charges_e": {"Pb": 1.05, "U": 1.95, "Se": -1.0}, "charges_of_unlike_sites_e": {"Se1": -1.04, "Se2": -0.98, "Se3": -0.99}, "mean_basin_volumes_Å3": {"Pb": 28.2, "U": 20.9, "Se": 36.8}}, "structure": {"cell": {"a": 14.704, "b": 8.303, "c": 7.192, "beta": 108.67}, "sites": [["Pb", "4i", 0.2577, 0, 0.8345], ["U", "2a", 0, 0, 0], ["U", "4h", 0, 0.2586, 0.5], ["Se", "4i", 0.1098, 0, 0.4086], ["Se", "4i", 0.3858, 0, 0.5685], ["Se", "8j", 0.1141, 0.237, 0.8991]], "relaxed_in": "r²SCAN+rVV10", "starting_structure": "a calculated one from the Alexandria database"}, "ground_state": {"method": "r²SCAN+rVV10", "program": "our DFT code", "energy_above_hull_meV_per_atom": 88, "magnetic_order": "ferromagnetic", "kind_of_order_is_decided_in_this_method": false}, "notes_on_the_results": {"notes": ["The remaining notes are on the crystal's structure and ground state.", "The magnetic order is undecided, since the lowest states are too close to rank with confidence."]}, "run_times": {"this_property": ["Our DFT code, r²SCAN+rVV10 single point with Bader charges (13 atoms, 288 k-points, spin-polarised): 12 min on 32 vCPUs (Intel Xeon)."]}}